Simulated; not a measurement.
{"formula": "Zr3CBi", "space_group": "Cmmm", "property": "plasma frequency and Fermi velocity", "method": {"name": "r²SCAN", "program": "The DFT code and BoltzTraP2 26.3.1", "known_error": "In our tests on 28 metals, its plasma frequencies missed the measured ones by 13% in the median and were mostly too high, most of all in the magnets Fe and FeSn, at 1.7 and 2.6 times the measured."}, "notes": ["BoltzTraP2 interpolated the bands from 455 irreducible k-points. The sums over the Fermi surface are at 300 K, without spin–orbit coupling. The plasma frequency is Drude's, unscreened. All electrons are taken to have one mean free path λ, which isn't calculated. Correlations that make electrons heavier are left out."], "caution": "The crystal's structure or ground state is in some doubt; see the notes after the results.", "values": {"plasma_frequency_eV": 3.03, "rms_fermi_velocity_1e5_m_per_s": 3.32, "resistivity_times_mean_free_path_1e-16_ohm_m2": 19.5, "lowest_plasma_frequency_eV": 2.42, "highest_plasma_frequency_eV": 3.94, "resistivity_times_mean_free_path_along_best_axis_1e-16_ohm_m2": 11.7, "resistivity_times_mean_free_path_along_worst_axis_1e-16_ohm_m2": 29.9}, "structure": {"cell": {"a": 9.018, "b": 12.372, "c": 3.601}, "sites": [["Zr", "4i", 0, 0.2919, 0], ["Zr", "8q", 0.204, 0.1371, 0.5], ["C", "4e", 0.25, 0.25, 0], ["Bi", "2a", 0, 0, 0], ["Bi", "2c", 0.5, 0, 0.5]], "relaxed_in": "r²SCAN", "starting_structure": "a calculated one from the Alexandria database"}, "ground_state": {"method": "r²SCAN", "program": "dft", "energy_above_hull_meV_per_atom": 85, "magnetic_order": "none"}, "notes_on_the_results": {"notes": ["The plasma frequency is 3.94 eV along c, 2.47 along b and 2.42 along a, with a root mean square of 3.03. On their own k-mesh, these sums have 0.64 states per eV and atom at the Fermi level.", "The resistivity times λ is 11.7 × 10⁻¹⁶ Ω m² along c, 29.1 along b and 29.9 along a, with a harmonic mean of 19.5.", "The remaining notes are on the crystal's structure and ground state.", "The crystal lies 85 meV per atom above another structure of this formula, one from OQMD in space group Cmcm."]}, "run_times": {"this_property": ["r²SCAN single point with band energies, 5 runs (10 atoms, 275 k-points): from 5 s (bands at 72 k-points) to 23 s (bands at 320 k-points) on 16 vCPUs, summing to 56 s.", "BoltzTraP2, band interpolation and Boltzmann transport, 3 runs (10 atoms, 6 bands): from 3 s (72 irreducible k-points) to 4 s (455 irreducible k-points) on 4 vCPUs (Intel Xeon), summing to 10 s.", "Together these used 16 vCPU-minutes."]}}